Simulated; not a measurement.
{"formula": "K7Au5O2", "space_group": "Immm", "property": "orbital make-up of the electronic states", "method": {"name": "r²SCAN, with Löwdin's projections of the states", "program": "our DFT code", "known_error": "In our tests on 61 crystals, our DFT code and VASP agreed within 0.05 eV on a centre and 1 point on a share nine times in ten, but another choice of orbitals often changes a share by 10 to 60% of itself, and typically moves a centre by 0.1 eV, or by 0.3 for an early metal's d and 0.7 for a metal's p."}, "notes": ["Our DFT code projects the states on free atoms' orbitals, made orthogonal by Löwdin's method, and our own script averages over energy, so counts and shares are approximate.", "A shell's centre is the mean energy of the middle 80% of its filled states, over all its element's atoms, and its marks are the means around their 10% and 90% points. Its count includes its share of the bonds, so a formally empty shell has one too.", "What a shell has below the lowest energy that is counted, as in the 2s bands of N, O and F, is left out, so its count can be short.", "Energies are from the valence-band top, and states are counted down to −12 eV, or −17 for K 3p. A shell may have gaps between its marks, so its centre is a mean and needn't be a level. Weight in a distant band can pull a mark far out, and the centre too.", "The shares of the highest filled and the lowest empty state are means over any states that are degenerate with them. Those within 0.3 eV can differ, since a flatter band nearby can outweigh that state.", "These states are calculated without spin–orbit coupling, which would split Au 5d.", "The remaining notes are on the crystal's structure and ground state.", "In an intermetallic compound, boride, carbide or silicide of a transition metal, the gap in r²SCAN can be too wide as well as too narrow.", "With spin–orbit coupling a gap in r²SCAN is usually too narrow, so it needn't be nearer the real one than the gap without."], "caution": "Some of these results are doubtful; see the notes after them.", "values": {"filled_shells": {"K 3p": {"electrons_per_atom": 6.0, "centre_eV": -13.76, "lower_mark_eV": -14.0, "upper_mark_eV": -13.4}, "Au 5d": {"electrons_per_atom": 9.8, "centre_eV": -2.68, "lower_mark_eV": -3.4, "upper_mark_eV": -2.1}, "O 2p": {"electrons_per_atom": 5.2, "centre_eV": -1.69, "lower_mark_eV": -4.4, "upper_mark_eV": -0.2}}, "shares_within_0.3_eV_of_the_valence_band_top_percent": {"O 2p": 66, "Au 5d": 25, "the rest": 9}, "shares_within_0.3_eV_of_the_conduction_band_bottom_percent": {"O 2p": 2, "Au 5d": 1, "the rest": 97}, "shares_of_the_highest_filled_state_percent": {"O 2p": 74, "Au 5d": 22, "the rest": 4}, "shares_of_the_lowest_empty_state_percent": {"the rest": 100}}, "structure": {"cell": {"a": 5.295, "b": 9.103, "c": 15.993}, "sites": [["K", "2a", 0, 0, 0], ["K", "4h", 0, 0.2164, 0.5], ["K", "8l", 0, 0.2795, 0.1635], ["Au", "2d", 0.5, 0, 0.5], ["Au", "4i", 0, 0, 0.2911], ["Au", "4j", 0.5, 0, 0.1618], ["O", "4g", 0, 0.2791, 0]], "relaxed_in": "r²SCAN", "starting_structure": "a calculated one, made by putting other elements into a structure from the Materials Project or the Crystallography Open Database and relaxing it with the learned potential PET-OMat"}, "ground_state": {"method": "r²SCAN", "program": "our DFT code", "energy_above_hull_meV_per_atom": 21, "magnetic_order": "none"}, "notes_on_the_results": {"notes": ["The highest energy at which K 3p holds most of the states is −13.21 eV, and the next band begins 8.20 eV above that.", "The rest of the states lies in shells that aren't named, such as most elements' outer s, or in no orbital, as between the atoms. At the conduction-band bottom it is so large that the named shells are a poor description. Most metals' empty p shells aren't projected on, so their neighbours' counts and shares take in part of that weight."]}, "run_times": {"this_property": ["Our DFT code, r²SCAN single point with density of states (14 atoms, 6×6×6 k-mesh, 11×11×11 k-mesh for the density of states): 98 s on 16 vCPUs (Intel Xeon)."]}}